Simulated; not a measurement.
{"formula": "Sc5Mg2Ir2Pd", "space_group": "P4/mbm", "property": "electric field gradients and quadrupole couplings", "method": {"name": "r²SCAN", "program": "our DFT code", "known_error": "These runs use's own PAW data, which differ from the ground state's."}, "notes": ["The gradients are for atoms at rest. Vzz is the tensor's principal value of largest size. A coupling is the size of eQVzz/h, for the isotope's tabulated quadrupole moment Q (Stone, IAEA, INDC(NDS)-0833, 2021). A site's number counts its element's sites in the structure's order.", "Spin–orbit coupling is left out, which can move the gradients at and beside Ir. In our tests it moved some heavy elements' by next to nothing, and Bi's in Bi₂Se₃ by over half."], "caution": "Some of these results are doubtful; see the notes after them.", "values": {"sites": {"Sc1": {"Vzz_1e21_V_per_m2": 6.48, "asymmetry": 0.03, "isotope": "45Sc", "quadrupole_coupling_size_MHz": 34.5, "highest_NQR_line_MHz": 7.39}, "Sc2": {"Vzz_1e21_V_per_m2": 4.54, "asymmetry": 0.15, "isotope": "45Sc", "quadrupole_coupling_size_MHz": 24.2, "highest_NQR_line_MHz": 5.16}, "Mg": {"Vzz_1e21_V_per_m2": -0.68, "asymmetry": 0.15, "isotope": "25Mg", "quadrupole_coupling_size_MHz": 3.25, "highest_NQR_line_MHz": 0.972}, "Ir": {"Vzz_1e21_V_per_m2": -19.7, "asymmetry": 0.63, "Vzz_axis": "at right angles to c", "isotope": "191Ir", "quadrupole_coupling_size_MHz": 389, "highest_NQR_line_MHz": 207}, "Pd": {"Vzz_1e21_V_per_m2": -2.44, "asymmetry": 0.0, "isotope": "105Pd", "quadrupole_coupling_size_MHz": 38.9, "highest_NQR_line_MHz": 11.7}}}, "structure": {"cell": {"a": 11.064, "c": 3.382}, "sites": [["Sc", "2c", 0, 0.5, 0.5], ["Sc", "8j", 0.069, 0.1981, 0.5], ["Mg", "4g", 0.1761, 0.6761, 0], ["Ir", "4g", 0.3654, 0.8654, 0], ["Pd", "2a", 0, 0, 0]], "relaxed_in": "r²SCAN", "starting_structure": "a calculated one from the Alexandria database"}, "ground_state": {"method": "r²SCAN", "program": "our DFT code", "energy_above_hull_meV_per_atom": 87, "magnetic_order": "none"}, "notes_on_the_results": {"notes": ["At Ir, a coarser mesh of k-points changes the gradient by 7%.", "By Löwdin's projections in our DFT code, Ir's d orbitals hold 8.25 electrons, and dxy + dx²−y² − (dxz + dyz)/2 − dz² is −0.06, with z along the axis of Vzz. These counts move charge from anions to cations, so they compare only between sites with like neighbours, and to about 0.03 electron. A positive imbalance makes Vzz more positive, but uneven p orbitals, which aren't counted, often outweigh it.", "The gradient at Pd is what is left of large parts that cancel. In our repeats of gradients over 0.3 × 10²¹ V/m² that passed our other checks, our DFT code's and VASP's sizes differed by over a quarter at 3 of 36 sites of Pd.", "The gradient at Ir is less sure than the known error says.", "At Sc1, Sc2, Mg and Pd, a coarser mesh of k-points may change the gradient by up to a quarter, or by 0.04 × 10²¹ V/m² where it is small."]}, "run_times": {"this_property": ["Our DFT code, r²SCAN single point with electric field gradients (20 atoms, 416 k-points): 4.3 min on 4 vCPUs (Intel Xeon).", "Our DFT code, r²SCAN single point with electric field gradients on a coarser k-mesh as a check (20 atoms, 256 k-points): 2.4 min on 4 vCPUs (Intel Xeon).", "Our DFT code, r²SCAN single point (20 atoms, 256 k-points): 26 s on 16 vCPUs (Intel Xeon).", "Together these used 34 vCPU-minutes."]}}